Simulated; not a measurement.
{"formula": "La5CoAg", "space_group": "C2/c", "property": "relaxed structure and formation energy", "method": {"name": "r²SCAN", "program": "dft", "known_error": "On alloys and other crystals with few anions or none in our tests, it missed measured formation enthalpies by 0.05 eV per atom and volumes by 1.5% on average. Its competing phases and elements may have used any of our builds. Put on one zero, their energies agreed within 0.13 meV per atom in nine of ten, but about one magnetic run in fifty ended in another state."}, "notes": ["A learned potential took the relaxation's first steps, and DFT finished it. No distortion of lower symmetry was looked for, except any that an order of spins or orbitals brings, so the crystal may be unstable against one.", "The hull is built from a list of measured and predicted phases of these elements, in the same method. Most of those were relaxed by a learned potential and then loosely by DFT, which in a few left the potential's cell as it was.", "In our tests the cohesive energies of 22 transition metals missed by 0.4 eV per atom on average, and a compound carries its elements' errors in proportion.", "The states at the Fermi level are averaged over about 0.1 eV.", "A label such as La1 counts that element's sites, in the structure's order.", "The formation energy is relative to double hcp La, ferromagnetic fcc Co (lower in r²SCAN than its usual form) and fcc Ag.", "Our list of phases has no other structure of this formula, so none was compared.", "r²SCAN puts the magnetic metals Cr, Fe and Co too low in energy beside many of their compounds, so one that has been made can seem unstable, most of all where that element is among its competing phases. In our tests, the formation energies of CoSb, Co₂P, Zr₂Co, HfCo₂, FeGe, FeSi and Cr₃Si lay about 0.1 to 0.2 eV per atom above measured ones, but those of Pt's alloys with Cr or Fe (CrPt₃, FePt, FePt₃ and Fe₃Pt) lay about as far below."], "values": {"formation_energy_eV_per_atom": -0.03, "energy_above_hull_meV_per_atom": 82, "cohesive_energy_eV_per_atom": 3.92, "band_gap_eV": 0.0, "states_at_fermi_level_per_eV_per_atom": 0.89, "unenhanced_sommerfeld_coefficient_mJ_per_K2_per_mol_of_atoms": 2.1, "density_g_per_cm3": 6.71, "volume_Å3_per_atom": 30.45, "magnetic_order": "none", "dimensions_of_bonding": 3, "is_polar": false, "nearest_neighbours_Å": {"La–Co": 2.44, "La–Ag": 3.07}, "neighbours": {"La1": "2 Co at 3.02 Å, 1 Ag at 3.07 Å and 8 La at 3.36 to 3.93 Å", "La2": "1 Co at 2.44 Å, 2 Ag at 3.41 and 3.64 Å and 8 La at 3.49 to 3.93 Å", "La3": "1 Co at 2.94 Å, 2 Ag at 3.14 and 3.66 Å and 7 La at 3.36 to 3.93 Å", "Co": "6 La (2 at 2.44, 2 at 2.94 and 2 at 3.02 Å, the nearest two 180° apart)", "Ag": "9 La at 3.07 to 3.66 Å"}, "lowest_mixture_of_other_formulas": [{"formula": "La4Co", "space_group": "I4_1/amd", "share_of_atoms": 0.714, "formation_energy_eV_per_atom": -0.05, "structure_is_from": "Alexandria"}, {"formula": "LaAg", "space_group": "Pnma", "share_of_atoms": 0.286, "formation_energy_eV_per_atom": -0.268, "structure_is_by_analogy": true}], "energy_above_that_mixture_meV_per_atom": 82}, "structure": {"cell": {"a": 10.264, "b": 7.221, "c": 12.026, "beta": 106.98}, "sites": [["La", "4e", 0, 0.0386, 0.25], ["La", "8f", 0.1101, 0.3008, 0.5489], ["La", "8f", 0.2405, 0.2046, 0.1377], ["Co", "4a", 0, 0, 0], ["Ag", "4e", 0, 0.4641, 0.25]], "relaxed_in": "r²SCAN", "before_relaxation": {"source": "a calculated one from the Alexandria database", "space_group": "C2/c", "cell": {"a": 10.263, "b": 7.301, "c": 11.975, "beta": 107.94}, "sites": [["La", "4e", 0, 0.0251, 0.25], ["La", "8f", 0.114, 0.3118, 0.5504], ["La", "8f", 0.2388, 0.1902, 0.1368], ["Co", "4a", 0, 0, 0], ["Ag", "4e", 0, 0.449, 0.25]]}}, "notes_on_the_results": {"notes": ["No lower state came from starting with parallel or opposed spins. The relaxation ended with a net 0.14 μB in its cell of 14 atoms, which counts as only a trace, so the final run had no spin."]}, "run_times": {"relaxation_and_ground_state": ["The learned potential PET-OMat, first guess at the structure, which DFT may not use (14 atoms): 10 s on 4 vCPUs (AMD EPYC).", "r²SCAN single point, 2 runs (14 atoms): 35 s (72 k-points, light settings) and 1.8 min (24 k-points, spin-polarised) on 4 vCPUs (Intel Xeon).", "r²SCAN single point, 11 runs (14 atoms): from 17 s to 45 s (both of those: 72 k-points, spin-polarised, light settings) on 16 vCPUs, summing to 5.8 min.", "r²SCAN relaxation, 2 runs (14 atoms, 96 k-points, spin-polarised, 9 steps): 7.0 to 7.8 min each on 16 vCPUs (Intel Xeon).", "r²SCAN single point with band energies (14 atoms, 120 k-points, bands at 164 k-points): 54 s on 16 vCPUs (Intel Xeon).", "Together these used 5.9 vCPU-hours."]}}